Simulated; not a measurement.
{"formula": "PdIrTe4", "space_group": "P2/m", "property": "Mössbauer parameters", "of": {"nucleus": "193Ir"}, "method": {"name": "r²SCAN+rVV10", "program": "dft", "known_error": "These runs use's own PAW data, which differ from the ground state's."}, "notes": ["Spin–orbit coupling is left out, which can move the gradients at and beside Ir and Te. In our tests it moved some heavy elements' by next to nothing, and Bi's in Bi₂Se₃ by over half."], "caution": "The crystal's structure or ground state is in some doubt; see the notes after the results.", "values": {"sites": {"Ir": {"isomer_shift_mm_per_s": -0.53, "quadrupole_splitting_mm_per_s": 1.48, "Vzz_1e21_V_per_m2": 9.55, "asymmetry": 0.17, "Vzz_axis": "at 71° to its shortest bond (to Te)"}}}, "structure": {"cell": {"a": 5.288, "b": 4.011, "c": 8.646, "beta": 126.52}, "sites": [["Pd", "1a", 0, 0, 0], ["Ir", "1h", 0.5, 0.5, 0.5], ["Te", "2m", 0.0891, 0, 0.3502], ["Te", "2n", 0.4162, 0.5, 0.1667]], "relaxed_in": "r²SCAN+rVV10", "starting_structure": "a calculated one from the Alexandria database"}, "ground_state": {"method": "r²SCAN+rVV10", "program": "dft", "energy_above_hull_meV_per_atom": 1, "magnetic_order": "none"}, "notes_on_the_results": {"notes": ["The parameters are for atoms at rest. Velocities are for the γ ray of 73 keV. The splitting has the sign of eQVzz, for the ground level's tabulated quadrupole moment Q of +751 mb (Stone, IAEA, INDC(NDS)-0833, 2021).", "By Löwdin's projections in the DFT code, Ir's d orbitals hold 8.13 electrons, and dxy + dx²−y² − (dxz + dyz)/2 − dz² is −0.01, with z along the axis of Vzz. These counts move charge from anions to cations, so they compare only between sites with like neighbours, and to about 0.03 electron. A positive imbalance makes Vzz more positive, but uneven p orbitals, which aren't counted, often outweigh it.", "The isomer shift is against Ir metal, from the density at the nucleus by a straight line that is fitted to the measured shifts of 7 sites. So few sites make the known error itself unsure, and five of them are complex ions, which we calculated in salts of our own choice.", "The remaining notes are on the crystal's structure and ground state.", "The crystal's relaxation moved far from the starting structure."]}, "run_times": {"this_property": ["r²SCAN+rVV10 single point with electric field gradients (6 atoms, 2,700 k-points): 37 s on 16 vCPUs (Intel Xeon).", "r²SCAN+rVV10 single point with electric field gradients on a coarser k-mesh as a check (6 atoms, 1,260 k-points): 2.5 min on 4 vCPUs (Intel Xeon).", "r²SCAN+rVV10 single point (6 atoms, 600 k-points): 8 s on 16 vCPUs (AMD EPYC).", "Together these used 22 vCPU-minutes."]}}